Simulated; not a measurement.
{"material": "amorphous Zr₀.₆Mg₀.₄O₁.₆ on GaN", "family": "amorphous insulators on GaN and silicon carbide", "design": {"channel": "GaN", "host": "Zr", "guest": "Mg", "share": 0.4, "nitrogen": 0}, "what": "one periodic stack of amorphous Zr₀.₆Mg₀.₄O₁.₆ and GaN(0001), with two interfaces", "formula": "Ga120Mg18Zr27H18N120O81", "method": "Quenched from the melt with the learned potential PET-MAD, and partly relaxed in r²SCAN with the channel's inner planes held. The barriers use this stack's line-up, HSE06 edges for the channel, and dielectric-dependent PBE0 edges for the vibrating glass. The channel is two mirrored halves, whose backs are capped with hydrogen and face each other across a gap.", "check_against_measurements": {"summary": "Barriers for holes were compared with 18 photoemission values from three groups, mostly of simple oxides on GaN. A change of insulator within one group's values was 0.63 eV off, against 1.03 eV for predicting no change, but among the metal oxides alone it was hardly better than predicting no change. Barriers for electrons failed the same check (1.6 eV off, no better than no change), and oxynitrides, the interface's own dipole and the other properties are unchecked.", "properties": {"barrier for holes": {"bar": "missed, with an error in a change of 0.63 eV, where 0.5 was allowed and predicting no change gives 1.03", "least_change_taken_as_resolved": "0.65 eV"}}, "failed": {"barrier for electrons": "an error in a change of 1.63 eV, against a bar of 0.50 and 1.60 for predicting no change"}}, "known_limit": "Against 12 measured cases on GaN and SiC, ten of this method's conduction edges were within about 0.8 eV, as often high as low. MgO's was about 3 eV too low, and that of an oxide of Al and Ti 1.5 eV too high. So a change in the barrier for electrons between insulators was no better than predicting none.", "caveats": ["By our own rule, a cell is partly crystallised if its cations' strongest Bragg peak is over half a perfect crystal's. Glassy ones have 0.15 to 0.4 of it, and some lie between.", "The hybrid's gaps of these glasses can miss those of real films by about 2 eV either way. Silica's is 9.9 eV against a measured 8.9 (Afanas'ev and Stesmans, 2000), and MgO's barriers on GaN are 2.3 eV for holes and 0.1 for electrons, against a measured 1.2 and 2.8 (Supardan and colleagues, 2019)."], "against_photoemission": "This very pair wasn't compared. In the check's ZrO₂ on GaN, the insulator's conduction edge over the channel's valence edge is 0.32 eV below one group's measured value, and the barrier for holes is 0.75 eV above one group's measured value. This design may miss by another amount.", "quench_ps": 13.8, "partly_crystallised": false, "strongest_bragg_peak_of_the_cations": 0.286, "barriers_ev": {"electrons": 1.764, "holes": 1.085}, "r2scan_gap_at_one_k_point_ev": 2.19, "largest_force_left_ev_angstrom": 0.121, "structure_from_learned_potential": {"lattice_angstrom": [[9.567, 5.524, 0.0], [-9.567, 5.524, 0.0], [0.0, 0.0, 46.375]], "sites_fractional": [["Ga", 0.0019, 0.5029, 0.6056], ["Ga", 0.1615, 0.8325, 0.6041], ["Ga", 0.9959, 0.9995, 0.604], ["Ga", 0.168, 0.3391, 0.6053], ["Ga", 0.3319, 0.6716, 0.6042], ["Ga", 0.3333, 0.1696, 0.5978], ["Ga", 0.4973, 0.5059, 0.6044], ["Ga", 0.6649, 0.8381, 0.6064], ["Ga", 0.5031, 0.0058, 0.6064], ["Ga", 0.6673, 0.3357, 0.6051], ["Ga", 0.8319, 0.6684, 0.6029], ["Ga", 0.8332, 0.1701, 0.6059], ["N", 0.1656, 0.6689, 0.5904], ["N", 0.3334, 0.0013, 0.5919], ["N", 0.1653, 0.169, 0.5916], ["N", 0.3315, 0.5045, 0.5905], ["N", 0.4988, 0.8386, 0.5913], ["N", 0.501, 0.3371, 0.5908], ["N", 0.6654, 0.6722, 0.591], ["N", 0.8315, 0.0042, 0.5913], ["N", 0.6673, 0.1701, 0.5916], ["N", 0.8335, 0.5002, 0.5912], ["N", 0.9982, 0.8356, 0.5896], ["N", 0.999, 0.3338, 0.5913], ["Ga", 0.1664, 0.6662, 0.5488], ["Ga", 0.3337, 0.9982, 0.5486], ["Ga", 0.1646, 0.167, 0.5484], ["Ga", 0.333, 0.5008, 0.5488], ["Ga", 0.5002, 0.8339, 0.5494], ["Ga", 0.5022, 0.3357, 0.5482], ["Ga", 0.6666, 0.6683, 0.5491], ["Ga", 0.8322, 0.0004, 0.5493], ["Ga", 0.6671, 0.1669, 0.5493], ["Ga", 0.8341, 0.4999, 0.5491], ["Ga", 0.9997, 0.8335, 0.5483], ["Ga", 0.9994, 0.3332, 0.5494], ["N", 0.0, 0.5, 0.5352], ["N", 0.1667, 0.8333, 0.5352], ["N", 0.0, 0.0, 0.5352], ["N", 0.1667, 0.3333, 0.5352], ["N", 0.3333, 0.6667, 0.5352], ["N", 0.3333, 0.1667, 0.5352], ["N", 0.5, 0.5, 0.5352], ["N", 0.6667, 0.8333, 0.5352], ["N", 0.5, 0.0, 0.5352], ["N", 0.6667, 0.3333, 0.5352], ["N", 0.8333, 0.6667, 0.5352], ["N", 0.8333, 0.1667, 0.5352], ["Ga", 0.0, 0.5, 0.493], ["Ga", 0.1667, 0.8333, 0.493], ["Ga", 0.0, 0.0, 0.493], ["Ga", 0.1667, 0.3333, 0.493], ["Ga", 0.3333, 0.6667, 0.493], ["Ga", 0.3333, 0.1667, 0.493], ["Ga", 0.5, 0.5, 0.493], ["Ga", 0.6667, 0.8333, 0.493], ["Ga", 0.5, 0.0, 0.493], ["Ga", 0.6667, 0.3333, 0.493], ["Ga", 0.8333, 0.6667, 0.493], ["Ga", 0.8333, 0.1667, 0.493], ["N", 0.1667, 0.6667, 0.4792], ["N", 0.3333, 1.0, 0.4792], ["N", 0.1667, 0.1667, 0.4792], ["N", 0.3333, 0.5, 0.4792], ["N", 0.5, 0.8333, 0.4792], ["N", 0.5, 0.3333, 0.4792], ["N", 0.6667, 0.6667, 0.4792], ["N", 0.8333, 1.0, 0.4792], ["N", 0.6667, 0.1667, 0.4792], ["N", 0.8333, 0.5, 0.4792], ["N", 0.0, 0.8333, 0.4792], ["N", 1.0, 0.3333, 0.4792], ["Ga", 0.1667, 0.6667, 0.437], ["Ga", 0.3333, 1.0, 0.437], ["Ga", 0.1667, 0.1667, 0.437], ["Ga", 0.3333, 0.5, 0.437], ["Ga", 0.5, 0.8333, 0.437], ["Ga", 0.5, 0.3333, 0.437], ["Ga", 0.6667, 0.6667, 0.437], ["Ga", 0.8333, 1.0, 0.437], ["Ga", 0.6667, 0.1667, 0.437], ["Ga", 0.8333, 0.5, 0.437], ["Ga", 0.0, 0.8333, 0.437], ["Ga", 1.0, 0.3333, 0.437], ["N", 0.0, 0.5, 0.4232], ["N", 0.1667, 0.8333, 0.4232], ["N", 0.0, 0.0, 0.4232], ["N", 0.1667, 0.3333, 0.4232], ["N", 0.3333, 0.6667, 0.4232], ["N", 0.3333, 0.1667, 0.4232], ["N", 0.5, 0.5, 0.4232], ["N", 0.6667, 0.8333, 0.4232], ["N", 0.5, 0.0, 0.4232], ["N", 0.6667, 0.3333, 0.4232], ["N", 0.8333, 0.6667, 0.4232], ["N", 0.8333, 0.1667, 0.4232], ["Ga", 0.0, 0.5, 0.381], ["Ga", 0.1667, 0.8333, 0.381], ["Ga", 0.0, 0.0, 0.381], ["Ga", 0.1667, 0.3333, 0.381], ["Ga", 0.3333, 0.6667, 0.381], ["Ga", 0.3333, 0.1667, 0.381], ["Ga", 0.5, 0.5, 0.381], ["Ga", 0.6667, 0.8333, 0.381], ["Ga", 0.5, 0.0, 0.381], ["Ga", 0.6667, 0.3333, 0.381], ["Ga", 0.8333, 0.6667, 0.381], ["Ga", 0.8333, 0.1667, 0.381], ["N", 0.1667, 0.6667, 0.3672], ["N", 0.3333, 1.0, 0.3672], ["N", 0.1667, 0.1667, 0.3672], ["N", 0.3333, 0.5, 0.3672], ["N", 0.5, 0.8333, 0.3672], ["N", 0.5, 0.3333, 0.3672], ["N", 0.6667, 0.6667, 0.3672], ["N", 0.8333, 1.0, 0.3672], ["N", 0.6667, 0.1667, 0.3672], ["N", 0.8333, 0.5, 0.3672], ["N", 0.0, 0.8333, 0.3672], ["N", 1.0, 0.3333, 0.3672], ["H", 0.3333, 1.0, 0.3452], ["H", 0.1667, 0.1667, 0.3452], ["H", 0.3333, 0.5, 0.3452], ["H", 0.5, 0.8333, 0.3452], ["H", 0.6667, 0.6667, 0.3452], ["H", 0.6667, 0.1667, 0.3452], ["H", 0.8333, 0.5, 0.3452], ["H", 0.0, 0.8333, 0.3452], ["H", 1.0, 0.3333, 0.3452], ["Ga", 0.9997, 0.4939, 0.0008], ["Ga", 0.1662, 0.8293, 0.0004], ["Ga", 0.0019, 0.9992, 0.002], ["Ga", 0.1635, 0.328, 0.0003], ["Ga", 0.3305, 0.6626, 0.9997], ["Ga", 0.335, 0.1612, 0.0016], ["Ga", 0.4997, 0.4971, 0.0007], ["Ga", 0.6645, 0.8293, 0.0006], ["Ga", 0.4987, 0.9967, 0.9974], ["Ga", 0.665, 0.3281, 0.0001], ["Ga", 0.8314, 0.6609, 0.0019], ["Ga", 0.8322, 0.1606, 0.9986], ["N", 0.1652, 0.6613, 0.014], ["N", 0.3346, 0.995, 0.0141], ["N", 0.169, 0.165, 0.0144], ["N", 0.3313, 0.4966, 0.0133], ["N", 0.4972, 0.8301, 0.0127], ["N", 0.5011, 0.332, 0.0143], ["N", 0.6644, 0.6635, 0.0145], ["N", 0.8311, 0.9953, 0.0141], ["N", 0.6647, 0.1607, 0.013], ["N", 0.833, 0.4947, 0.0139], ["N", 0.9996, 0.8296, 0.014], ["N", 0.9975, 0.3258, 0.0143], ["Ga", 0.1667, 0.6659, 0.056], ["Ga", 0.3342, 0.9993, 0.056], ["Ga", 0.1673, 0.1669, 0.0564], ["Ga", 0.333, 0.4998, 0.0558], ["Ga", 0.4995, 0.8335, 0.0554], ["Ga", 0.5006, 0.3335, 0.0562], ["Ga", 0.6662, 0.6665, 0.0564], ["Ga", 0.8328, 0.9999, 0.056], ["Ga", 0.6663, 0.1654, 0.0553], ["Ga", 0.8333, 0.4989, 0.0561], ["Ga", 0.0004, 0.8329, 0.0562], ["Ga", 0.9994, 0.3318, 0.056], ["N", 0.0, 0.5, 0.0698], ["N", 0.1667, 0.8333, 0.0698], ["N", 0.0, 0.0, 0.0698], ["N", 0.1667, 0.3333, 0.0698], ["N", 0.3333, 0.6667, 0.0698], ["N", 0.3333, 0.1667, 0.0698], ["N", 0.5, 0.5, 0.0698], ["N", 0.6667, 0.8333, 0.0698], ["N", 0.5, 0.0, 0.0698], ["N", 0.6667, 0.3333, 0.0698], ["N", 0.8333, 0.6667, 0.0698], ["N", 0.8333, 0.1667, 0.0698], ["Ga", 0.0, 0.5, 0.112], ["Ga", 0.1667, 0.8333, 0.112], ["Ga", 0.0, 0.0, 0.112], ["Ga", 0.1667, 0.3333, 0.112], ["Ga", 0.3333, 0.6667, 0.112], ["Ga", 0.3333, 0.1667, 0.112], ["Ga", 0.5, 0.5, 0.112], ["Ga", 0.6667, 0.8333, 0.112], ["Ga", 0.5, 0.0, 0.112], ["Ga", 0.6667, 0.3333, 0.112], ["Ga", 0.8333, 0.6667, 0.112], ["Ga", 0.8333, 0.1667, 0.112], ["N", 0.1667, 0.6667, 0.1258], ["N", 0.3333, 1.0, 0.1258], ["N", 0.1667, 0.1667, 0.1258], ["N", 0.3333, 0.5, 0.1258], ["N", 0.5, 0.8333, 0.1258], ["N", 0.5, 0.3333, 0.1258], ["N", 0.6667, 0.6667, 0.1258], ["N", 0.8333, 1.0, 0.1258], ["N", 0.6667, 0.1667, 0.1258], ["N", 0.8333, 0.5, 0.1258], ["N", 0.0, 0.8333, 0.1258], ["N", 1.0, 0.3333, 0.1258], ["Ga", 0.1667, 0.6667, 0.168], ["Ga", 0.3333, 1.0, 0.168], ["Ga", 0.1667, 0.1667, 0.168], ["Ga", 0.3333, 0.5, 0.168], ["Ga", 0.5, 0.8333, 0.168], ["Ga", 0.5, 0.3333, 0.168], ["Ga", 0.6667, 0.6667, 0.168], ["Ga", 0.8333, 1.0, 0.168], ["Ga", 0.6667, 0.1667, 0.168], ["Ga", 0.8333, 0.5, 0.168], ["Ga", 0.0, 0.8333, 0.168], ["Ga", 1.0, 0.3333, 0.168], ["N", 0.0, 0.5, 0.1818], ["N", 0.1667, 0.8333, 0.1818], ["N", 0.0, 0.0, 0.1818], ["N", 0.1667, 0.3333, 0.1818], ["N", 0.3333, 0.6667, 0.1818], ["N", 0.3333, 0.1667, 0.1818], ["N", 0.5, 0.5, 0.1818], ["N", 0.6667, 0.8333, 0.1818], ["N", 0.5, 0.0, 0.1818], ["N", 0.6667, 0.3333, 0.1818], ["N", 0.8333, 0.6667, 0.1818], ["N", 0.8333, 0.1667, 0.1818], ["Ga", 0.0, 0.5, 0.224], ["Ga", 0.1667, 0.8333, 0.224], ["Ga", 0.0, 0.0, 0.224], ["Ga", 0.1667, 0.3333, 0.224], ["Ga", 0.3333, 0.6667, 0.224], ["Ga", 0.3333, 0.1667, 0.224], ["Ga", 0.5, 0.5, 0.224], ["Ga", 0.6667, 0.8333, 0.224], ["Ga", 0.5, 0.0, 0.224], ["Ga", 0.6667, 0.3333, 0.224], ["Ga", 0.8333, 0.6667, 0.224], ["Ga", 0.8333, 0.1667, 0.224], ["N", 0.1667, 0.6667, 0.2378], ["N", 0.3333, 1.0, 0.2378], ["N", 0.1667, 0.1667, 0.2378], ["N", 0.3333, 0.5, 0.2378], ["N", 0.5, 0.8333, 0.2378], ["N", 0.5, 0.3333, 0.2378], ["N", 0.6667, 0.6667, 0.2378], ["N", 0.8333, 1.0, 0.2378], ["N", 0.6667, 0.1667, 0.2378], ["N", 0.8333, 0.5, 0.2378], ["N", 0.0, 0.8333, 0.2378], ["N", 1.0, 0.3333, 0.2378], ["H", 0.3333, 1.0, 0.2598], ["H", 0.1667, 0.1667, 0.2598], ["H", 0.3333, 0.5, 0.2598], ["H", 0.5, 0.8333, 0.2598], ["H", 0.6667, 0.6667, 0.2598], ["H", 0.6667, 0.1667, 0.2598], ["H", 0.8333, 0.5, 0.2598], ["H", 0.0, 0.8333, 0.2598], ["H", 1.0, 0.3333, 0.2598], ["O", 0.9979, 0.0042, 0.9623], ["O", 0.0744, 0.5183, 0.7437], ["Mg", 0.5045, 0.1576, 0.934], ["O", 0.5509, 0.8371, 0.7463], ["Zr", 0.6267, 0.7685, 0.7811], ["O", 0.8276, 0.1395, 0.8421], ["O", 0.476, 0.5353, 0.7429], ["Mg", 0.8348, 0.0035, 0.6675], ["O", 0.3268, 0.9951, 0.9097], ["O", 0.1377, 0.0441, 0.7446], ["Zr", 0.2674, 0.5091, 0.7354], ["O", 0.1441, 0.9749, 0.691], ["O", 0.6741, 0.665, 0.9146], ["Zr", 0.1626, 0.9934, 0.8871], ["Zr", 0.9595, 0.8337, 0.7825], ["Mg", 0.0397, 0.4485, 0.7841], ["O", 0.1653, 0.6521, 0.9113], ["O", 0.3632, 0.7775, 0.8319], ["O", 0.8403, 0.4859, 0.9163], ["Mg", 0.302, 0.0971, 0.7737], ["O", 0.9741, 0.9758, 0.643], ["Mg", 0.9839, 0.6445, 0.8932], ["O", 0.1231, 0.8003, 0.8643], ["O", 0.6753, 0.8039, 0.8572], ["O", 0.4078, 0.5951, 0.8602], ["O", 0.1947, 0.4964, 0.693], ["O", 0.6636, 0.5406, 0.6995], ["Zr", 0.1649, 0.1592, 0.7067], ["O", 0.33, 0.4803, 0.9153], ["O", 0.6418, 0.1439, 0.7683], ["O", 0.1335, 0.8136, 0.6427], ["O", 0.0146, 0.7425, 0.747], ["O", 0.4954, 0.4961, 0.96], ["O", 0.4871, 0.6823, 0.6922], ["Zr", 0.5413, 0.0117, 0.7362], ["O", 0.1823, 0.9332, 0.7989], ["O", 0.028, 0.5005, 0.6445], ["O", 0.6677, 0.3252, 0.96], ["O", 0.0015, 0.314, 0.9108], ["O", 0.2521, 0.5009, 0.7801], ["Zr", 0.674, 0.1996, 0.6729], ["O", 0.1886, 0.3462, 0.8432], ["Mg", 0.6614, 0.3453, 0.7803], ["Mg", 0.8302, 0.322, 0.9409], ["O", 0.7725, 0.7814, 0.7522], ["O", 0.1655, 0.3214, 0.9597], ["O", 0.3536, 0.1668, 0.9623], ["Mg", 0.3291, 0.403, 0.8756], ["O", 0.6648, 0.469, 0.8128], ["Zr", 0.1453, 0.1485, 0.8312], ["O", 0.1843, 0.8235, 0.9618], ["Mg", 0.654, 0.505, 0.6583], ["O", 0.8212, 0.8379, 0.6906], ["Zr", 0.5355, 0.3603, 0.7232], ["Zr", 0.1831, 0.7876, 0.8256], ["O", 0.0018, 0.1643, 0.6896], ["Mg", 0.8329, 0.8226, 0.88], ["Zr", 0.2896, 0.5584, 0.825], ["Zr", 0.5043, 0.6637, 0.9325], ["O", 0.111, 0.5704, 0.8196], ["O", 0.4887, 0.5932, 0.8054], ["Mg", 0.9936, 0.1513, 0.9357], ["O", 0.4725, 0.2875, 0.7632], ["Mg", 0.6752, 0.0002, 0.9336], ["O", 0.8312, 0.1549, 0.9589], ["Zr", 0.6566, 0.7095, 0.7145], ["O", 0.8322, 0.3678, 0.8005], ["Mg", 0.3507, 0.5181, 0.6641], ["Zr", 0.974, 0.8182, 0.6655], ["Zr", 0.3131, 0.8352, 0.9327], ["Zr", 0.1802, 0.8692, 0.7217], ["Zr", 0.3269, 0.2983, 0.938], ["O", 0.8242, 0.6577, 0.6425], ["O", 0.178, 0.3521, 0.6445], ["O", 0.8607, 0.3615, 0.6938], ["Zr", 0.1504, 0.4887, 0.9332], ["O", 0.9765, 0.8225, 0.908], ["O", 0.363, 0.2983, 0.6982], ["O", 0.1795, 0.1696, 0.9093], ["O", 0.8911, 0.4251, 0.8632], ["Zr", 0.6086, 0.5879, 0.8429], ["O", 0.5188, 0.0287, 0.6465], ["Mg", 0.1671, 0.6788, 0.6657], ["O", 0.6433, 0.0135, 0.6959], ["O", 0.0069, 0.4683, 0.9617], ["Zr", 0.849, 0.522, 0.8305], ["O", 0.7427, 0.4458, 0.744], ["O", 0.1824, 0.309, 0.7372], ["O", 0.6593, 0.8204, 0.9598], ["O", 0.7792, 0.7658, 0.8067], ["O", 0.8353, 0.1824, 0.6472], ["O", 0.8327, 0.9737, 0.9144], ["O", 0.5626, 0.1982, 0.7083], ["O", 0.807, 0.634, 0.8605], ["Zr", 0.9236, 0.5323, 0.724], ["O", 0.3221, 0.8301, 0.6971], ["Mg", 0.4977, 0.7949, 0.8663], ["O", 0.4943, 0.4153, 0.8604], ["Zr", 0.8589, 0.8396, 0.9403], ["O", 0.3305, 0.6561, 0.9581], ["O", 0.0277, 0.6893, 0.6935], ["O", 0.3519, 0.9771, 0.7476], ["O", 0.6556, 0.8696, 0.6451], ["O", 0.6978, 0.1703, 0.9083], ["Zr", 0.8519, 0.248, 0.8792], ["Mg", 0.8219, 0.9433, 0.8311], ["Mg", 0.0862, 0.1721, 0.7693], ["O", 0.9644, 0.2439, 0.7786], ["O", 0.3368, 0.6871, 0.6445], ["O", 0.6893, 0.9488, 0.8001], ["O", 0.9765, 0.6908, 0.8067], ["O", 0.2699, 0.107, 0.8537], ["O", 0.5, 0.9912, 0.9564], ["O", 0.9925, 0.9894, 0.8585], ["Mg", 0.4044, 0.4155, 0.7807], ["O", 0.6568, 0.3341, 0.6455], ["O", 0.4925, 0.8175, 0.9102], ["Zr", 0.7908, 0.1633, 0.7986], ["O", 0.2528, 0.2309, 0.7939], ["Zr", 0.0231, 0.347, 0.6704], ["Zr", 0.6829, 0.4897, 0.9326], ["Zr", 0.4897, 0.8478, 0.6703], ["O", 0.9873, 0.0229, 0.7996], ["O", 0.4933, 0.502, 0.6431], ["O", 0.5008, 0.327, 0.9173], ["O", 0.81, 0.6552, 0.9623]]}, "structure_after_r2scan": {"lattice_angstrom": [[9.567, 5.524, 0.0], [-9.567, 5.524, 0.0], [0.0, 0.0, 46.375]], "sites_fractional": [["Ga", 0.0037, 0.5042, 0.6058], ["Ga", 0.1633, 0.8341, 0.6041], ["Ga", 0.9975, 0.001, 0.6041], ["Ga", 0.1698, 0.3405, 0.6056], ["Ga", 0.3339, 0.6736, 0.6043], ["Ga", 0.3347, 0.1709, 0.5985], ["Ga", 0.4986, 0.5069, 0.6047], ["Ga", 0.6665, 0.8397, 0.6066], ["Ga", 0.5047, 0.0076, 0.6067], ["Ga", 0.6687, 0.3371, 0.6054], ["Ga", 0.8338, 0.6701, 0.6032], ["Ga", 0.8351, 0.1717, 0.6062], ["N", 0.1672, 0.6703, 0.5904], ["N", 0.3352, 0.003, 0.5919], ["N", 0.167, 0.1705, 0.5915], ["N", 0.3332, 0.5061, 0.5906], ["N", 0.5008, 0.8406, 0.5913], ["N", 0.5022, 0.3383, 0.591], ["N", 0.667, 0.6735, 0.5911], ["N", 0.8329, 0.0057, 0.5914], ["N", 0.6691, 0.1717, 0.5917], ["N", 0.8351, 0.5018, 0.5913], ["N", 0.9996, 0.8369, 0.5897], ["N", 0.0009, 0.3353, 0.5914], ["Ga", 0.1665, 0.6663, 0.5489], ["Ga", 0.334, 0.9985, 0.5488], ["Ga", 0.1649, 0.1673, 0.5486], ["Ga", 0.3331, 0.501, 0.549], ["Ga", 0.5005, 0.8342, 0.5495], ["Ga", 0.5023, 0.3358, 0.5484], ["Ga", 0.6669, 0.6686, 0.5493], ["Ga", 0.8323, 0.0006, 0.5495], ["Ga", 0.6674, 0.1671, 0.5495], ["Ga", 0.8343, 0.5002, 0.5493], ["Ga", 0.9998, 0.8335, 0.5484], ["Ga", 0.9996, 0.3334, 0.5496], ["N", 0.0, 0.5, 0.5352], ["N", 0.1667, 0.8333, 0.5352], ["N", 0.0, 0.0, 0.5352], ["N", 0.1667, 0.3333, 0.5352], ["N", 0.3333, 0.6667, 0.5352], ["N", 0.3333, 0.1667, 0.5352], ["N", 0.5, 0.5, 0.5352], ["N", 0.6667, 0.8333, 0.5352], ["N", 0.5, 0.0, 0.5352], ["N", 0.6667, 0.3333, 0.5352], ["N", 0.8333, 0.6667, 0.5352], ["N", 0.8333, 0.1667, 0.5352], ["Ga", 0.0, 0.5, 0.493], ["Ga", 0.1667, 0.8333, 0.493], ["Ga", 0.0, 0.0, 0.493], ["Ga", 0.1667, 0.3333, 0.493], ["Ga", 0.3333, 0.6667, 0.493], ["Ga", 0.3333, 0.1667, 0.493], ["Ga", 0.5, 0.5, 0.493], ["Ga", 0.6667, 0.8333, 0.493], ["Ga", 0.5, 0.0, 0.493], ["Ga", 0.6667, 0.3333, 0.493], ["Ga", 0.8333, 0.6667, 0.493], ["Ga", 0.8333, 0.1667, 0.493], ["N", 0.1667, 0.6667, 0.4792], ["N", 0.3333, 1.0, 0.4792], ["N", 0.1667, 0.1667, 0.4792], ["N", 0.3333, 0.5, 0.4792], ["N", 0.5, 0.8333, 0.4792], ["N", 0.5, 0.3333, 0.4792], ["N", 0.6667, 0.6667, 0.4792], ["N", 0.8333, 1.0, 0.4792], ["N", 0.6667, 0.1667, 0.4792], ["N", 0.8333, 0.5, 0.4792], ["N", 0.0, 0.8333, 0.4792], ["N", 1.0, 0.3333, 0.4792], ["Ga", 0.1667, 0.6667, 0.437], ["Ga", 0.3333, 1.0, 0.437], ["Ga", 0.1667, 0.1667, 0.437], ["Ga", 0.3333, 0.5, 0.437], ["Ga", 0.5, 0.8333, 0.437], ["Ga", 0.5, 0.3333, 0.437], ["Ga", 0.6667, 0.6667, 0.437], ["Ga", 0.8333, 1.0, 0.437], ["Ga", 0.6667, 0.1667, 0.437], ["Ga", 0.8333, 0.5, 0.437], ["Ga", 0.0, 0.8333, 0.437], ["Ga", 1.0, 0.3333, 0.437], ["N", 0.0, 0.5, 0.4232], ["N", 0.1667, 0.8333, 0.4232], ["N", 0.0, 0.0, 0.4232], ["N", 0.1667, 0.3333, 0.4232], ["N", 0.3333, 0.6667, 0.4232], ["N", 0.3333, 0.1667, 0.4232], ["N", 0.5, 0.5, 0.4232], ["N", 0.6667, 0.8333, 0.4232], ["N", 0.5, 0.0, 0.4232], ["N", 0.6667, 0.3333, 0.4232], ["N", 0.8333, 0.6667, 0.4232], ["N", 0.8333, 0.1667, 0.4232], ["Ga", 0.0, 0.5, 0.381], ["Ga", 0.1667, 0.8333, 0.381], ["Ga", 0.0, 0.0, 0.381], ["Ga", 0.1667, 0.3333, 0.381], ["Ga", 0.3333, 0.6667, 0.381], ["Ga", 0.3333, 0.1667, 0.381], ["Ga", 0.5, 0.5, 0.381], ["Ga", 0.6667, 0.8333, 0.381], ["Ga", 0.5, 0.0, 0.381], ["Ga", 0.6667, 0.3333, 0.381], ["Ga", 0.8333, 0.6667, 0.381], ["Ga", 0.8333, 0.1667, 0.381], ["N", 0.1667, 0.6667, 0.3672], ["N", 0.3333, 1.0, 0.3672], ["N", 0.1667, 0.1667, 0.3672], ["N", 0.3333, 0.5, 0.3672], ["N", 0.5, 0.8333, 0.3672], ["N", 0.5, 0.3333, 0.3672], ["N", 0.6667, 0.6667, 0.3672], ["N", 0.8333, 1.0, 0.3672], ["N", 0.6667, 0.1667, 0.3672], ["N", 0.8333, 0.5, 0.3672], ["N", 0.0, 0.8333, 0.3672], ["N", 1.0, 0.3333, 0.3672], ["H", 0.3333, 1.0, 0.3452], ["H", 0.1667, 0.1667, 0.3452], ["H", 0.3333, 0.5, 0.3452], ["H", 0.5, 0.8333, 0.3452], ["H", 0.6667, 0.6667, 0.3452], ["H", 0.6667, 0.1667, 0.3452], ["H", 0.8333, 0.5, 0.3452], ["H", 0.0, 0.8333, 0.3452], ["H", 1.0, 0.3333, 0.3452], ["Ga", 0.0009, 0.4945, 0.0007], ["Ga", 0.1676, 0.8299, 0.0003], ["Ga", 0.002, 0.9991, 0.0021], ["Ga", 0.1643, 0.3285, 0.0003], ["Ga", 0.3316, 0.6631, 0.9995], ["Ga", 0.3354, 0.162, 0.0017], ["Ga", 0.5004, 0.4976, 0.0004], ["Ga", 0.6651, 0.8294, 0.0005], ["Ga", 0.4995, 0.9974, 0.9975], ["Ga", 0.6653, 0.3288, 0.0001], ["Ga", 0.8319, 0.661, 0.0016], ["Ga", 0.8328, 0.1607, 0.9987], ["N", 0.1665, 0.6618, 0.014], ["N", 0.3355, 0.9959, 0.0142], ["N", 0.1692, 0.1653, 0.0145], ["N", 0.3322, 0.4972, 0.0133], ["N", 0.4981, 0.8306, 0.0128], ["N", 0.5018, 0.3328, 0.0144], ["N", 0.6652, 0.6638, 0.0145], ["N", 0.8314, 0.9954, 0.0142], ["N", 0.6655, 0.1616, 0.013], ["N", 0.834, 0.4952, 0.0139], ["N", 0.0003, 0.8296, 0.014], ["N", 0.9982, 0.3261, 0.0143], ["Ga", 0.1668, 0.666, 0.0559], ["Ga", 0.3343, 0.9993, 0.0559], ["Ga", 0.1673, 0.1671, 0.0563], ["Ga", 0.3331, 0.4998, 0.0556], ["Ga", 0.4995, 0.8335, 0.0553], ["Ga", 0.5007, 0.3338, 0.0561], ["Ga", 0.6662, 0.6665, 0.0562], ["Ga", 0.8327, 0.9999, 0.0559], ["Ga", 0.6663, 0.1655, 0.0552], ["Ga", 0.8334, 0.499, 0.056], ["Ga", 0.0004, 0.8329, 0.056], ["Ga", 0.9995, 0.3318, 0.0559], ["N", 0.0, 0.5, 0.0698], ["N", 0.1667, 0.8333, 0.0698], ["N", 0.0, 0.0, 0.0698], ["N", 0.1667, 0.3333, 0.0698], ["N", 0.3333, 0.6667, 0.0698], ["N", 0.3333, 0.1667, 0.0698], ["N", 0.5, 0.5, 0.0698], ["N", 0.6667, 0.8333, 0.0698], ["N", 0.5, 0.0, 0.0698], ["N", 0.6667, 0.3333, 0.0698], ["N", 0.8333, 0.6667, 0.0698], ["N", 0.8333, 0.1667, 0.0698], ["Ga", 0.0, 0.5, 0.112], ["Ga", 0.1667, 0.8333, 0.112], ["Ga", 0.0, 0.0, 0.112], ["Ga", 0.1667, 0.3333, 0.112], ["Ga", 0.3333, 0.6667, 0.112], ["Ga", 0.3333, 0.1667, 0.112], ["Ga", 0.5, 0.5, 0.112], ["Ga", 0.6667, 0.8333, 0.112], ["Ga", 0.5, 0.0, 0.112], ["Ga", 0.6667, 0.3333, 0.112], ["Ga", 0.8333, 0.6667, 0.112], ["Ga", 0.8333, 0.1667, 0.112], ["N", 0.1667, 0.6667, 0.1258], ["N", 0.3333, 1.0, 0.1258], ["N", 0.1667, 0.1667, 0.1258], ["N", 0.3333, 0.5, 0.1258], ["N", 0.5, 0.8333, 0.1258], ["N", 0.5, 0.3333, 0.1258], ["N", 0.6667, 0.6667, 0.1258], ["N", 0.8333, 1.0, 0.1258], ["N", 0.6667, 0.1667, 0.1258], ["N", 0.8333, 0.5, 0.1258], ["N", 0.0, 0.8333, 0.1258], ["N", 1.0, 0.3333, 0.1258], ["Ga", 0.1667, 0.6667, 0.168], ["Ga", 0.3333, 1.0, 0.168], ["Ga", 0.1667, 0.1667, 0.168], ["Ga", 0.3333, 0.5, 0.168], ["Ga", 0.5, 0.8333, 0.168], ["Ga", 0.5, 0.3333, 0.168], ["Ga", 0.6667, 0.6667, 0.168], ["Ga", 0.8333, 1.0, 0.168], ["Ga", 0.6667, 0.1667, 0.168], ["Ga", 0.8333, 0.5, 0.168], ["Ga", 0.0, 0.8333, 0.168], ["Ga", 1.0, 0.3333, 0.168], ["N", 0.0, 0.5, 0.1818], ["N", 0.1667, 0.8333, 0.1818], ["N", 0.0, 0.0, 0.1818], ["N", 0.1667, 0.3333, 0.1818], ["N", 0.3333, 0.6667, 0.1818], ["N", 0.3333, 0.1667, 0.1818], ["N", 0.5, 0.5, 0.1818], ["N", 0.6667, 0.8333, 0.1818], ["N", 0.5, 0.0, 0.1818], ["N", 0.6667, 0.3333, 0.1818], ["N", 0.8333, 0.6667, 0.1818], ["N", 0.8333, 0.1667, 0.1818], ["Ga", 0.0, 0.5, 0.224], ["Ga", 0.1667, 0.8333, 0.224], ["Ga", 0.0, 0.0, 0.224], ["Ga", 0.1667, 0.3333, 0.224], ["Ga", 0.3333, 0.6667, 0.224], ["Ga", 0.3333, 0.1667, 0.224], ["Ga", 0.5, 0.5, 0.224], ["Ga", 0.6667, 0.8333, 0.224], ["Ga", 0.5, 0.0, 0.224], ["Ga", 0.6667, 0.3333, 0.224], ["Ga", 0.8333, 0.6667, 0.224], ["Ga", 0.8333, 0.1667, 0.224], ["N", 0.1667, 0.6667, 0.2378], ["N", 0.3333, 1.0, 0.2378], ["N", 0.1667, 0.1667, 0.2378], ["N", 0.3333, 0.5, 0.2378], ["N", 0.5, 0.8333, 0.2378], ["N", 0.5, 0.3333, 0.2378], ["N", 0.6667, 0.6667, 0.2378], ["N", 0.8333, 1.0, 0.2378], ["N", 0.6667, 0.1667, 0.2378], ["N", 0.8333, 0.5, 0.2378], ["N", 0.0, 0.8333, 0.2378], ["N", 1.0, 0.3333, 0.2378], ["H", 0.3333, 1.0, 0.2598], ["H", 0.1667, 0.1667, 0.2598], ["H", 0.3333, 0.5, 0.2598], ["H", 0.5, 0.8333, 0.2598], ["H", 0.6667, 0.6667, 0.2598], ["H", 0.6667, 0.1667, 0.2598], ["H", 0.8333, 0.5, 0.2598], ["H", 0.0, 0.8333, 0.2598], ["H", 1.0, 0.3333, 0.2598], ["O", 0.9955, 0.0017, 0.9626], ["O", 0.0827, 0.5268, 0.7435], ["Mg", 0.5056, 0.1579, 0.9339], ["O", 0.5605, 0.8484, 0.7467], ["Zr", 0.6394, 0.7823, 0.7813], ["O", 0.8316, 0.1553, 0.8433], ["O", 0.4837, 0.5387, 0.7423], ["Mg", 0.8391, 0.0077, 0.6676], ["O", 0.3297, 0.9964, 0.9101], ["O", 0.1395, 0.0503, 0.7456], ["Zr", 0.2757, 0.5162, 0.7354], ["O", 0.1472, 0.979, 0.6914], ["O", 0.6752, 0.6652, 0.9146], ["Zr", 0.1672, 0.9962, 0.887], ["Zr", 0.9728, 0.8487, 0.7815], ["Mg", 0.0508, 0.461, 0.7842], ["O", 0.1675, 0.6527, 0.9115], ["O", 0.3758, 0.7906, 0.8316], ["O", 0.8388, 0.4832, 0.916], ["Mg", 0.3116, 0.1078, 0.7732], ["O", 0.9787, 0.9808, 0.6429], ["Mg", 0.9853, 0.6436, 0.8923], ["O", 0.1319, 0.8076, 0.8639], ["O", 0.6864, 0.817, 0.8566], ["O", 0.4203, 0.6085, 0.8598], ["O", 0.1993, 0.5011, 0.6929], ["O", 0.6695, 0.5467, 0.6995], ["Zr", 0.1678, 0.163, 0.7075], ["O", 0.3315, 0.481, 0.915], ["O", 0.6512, 0.1546, 0.769], ["O", 0.1375, 0.8184, 0.6426], ["O", 0.0243, 0.75, 0.7465], ["O", 0.4967, 0.4969, 0.9599], ["O", 0.4911, 0.688, 0.6926], ["Zr", 0.5526, 0.0241, 0.737], ["O", 0.1951, 0.9486, 0.799], ["O", 0.0317, 0.5036, 0.6445], ["O", 0.6684, 0.3271, 0.9602], ["O", 0.9999, 0.3165, 0.9109], ["O", 0.2635, 0.5135, 0.7796], ["Zr", 0.6795, 0.2047, 0.6731], ["O", 0.205, 0.3589, 0.8426], ["Mg", 0.6733, 0.3577, 0.7804], ["Mg", 0.8309, 0.3222, 0.9415], ["O", 0.7806, 0.7917, 0.7515], ["O", 0.1666, 0.3227, 0.9598], ["O", 0.354, 0.1694, 0.9626], ["Mg", 0.3447, 0.4186, 0.875], ["O", 0.676, 0.4832, 0.8125], ["Zr", 0.1585, 0.1598, 0.8313], ["O", 0.1879, 0.8246, 0.9618], ["Mg", 0.6581, 0.5094, 0.6585], ["O", 0.8265, 0.8429, 0.6905], ["Zr", 0.5421, 0.3679, 0.7234], ["Zr", 0.1958, 0.8011, 0.8252], ["O", 0.0043, 0.168, 0.69], ["Mg", 0.8415, 0.8374, 0.8802], ["Zr", 0.3022, 0.5722, 0.8246], ["Zr", 0.5063, 0.665, 0.9323], ["O", 0.124, 0.5842, 0.8193], ["O", 0.5006, 0.606, 0.8052], ["Mg", 0.9933, 0.1494, 0.9353], ["O", 0.4837, 0.2966, 0.7635], ["Mg", 0.6769, 0.0007, 0.9334], ["O", 0.832, 0.155, 0.9591], ["Zr", 0.6623, 0.7152, 0.7148], ["O", 0.8433, 0.3814, 0.8011], ["Mg", 0.3544, 0.5239, 0.664], ["Zr", 0.9785, 0.8235, 0.6657], ["Zr", 0.316, 0.836, 0.9326], ["Zr", 0.1882, 0.8727, 0.721], ["Zr", 0.3254, 0.2969, 0.9377], ["O", 0.8279, 0.6623, 0.6427], ["O", 0.182, 0.3551, 0.6447], ["O", 0.8667, 0.3649, 0.694], ["Zr", 0.1518, 0.4891, 0.933], ["O", 0.9805, 0.8256, 0.9079], ["O", 0.367, 0.2963, 0.6989], ["O", 0.1731, 0.162, 0.9112], ["O", 0.9083, 0.4501, 0.8636], ["Zr", 0.6207, 0.6016, 0.8429], ["O", 0.5218, 0.032, 0.6466], ["Mg", 0.1704, 0.682, 0.6655], ["O", 0.6477, 0.0188, 0.6958], ["O", 0.0088, 0.4695, 0.9617], ["Zr", 0.8622, 0.5402, 0.8299], ["O", 0.7514, 0.4552, 0.7439], ["O", 0.188, 0.3157, 0.7371], ["O", 0.6596, 0.8189, 0.9599], ["O", 0.793, 0.779, 0.8059], ["O", 0.8397, 0.1861, 0.6473], ["O", 0.8327, 0.971, 0.9145], ["O", 0.5729, 0.2069, 0.7086], ["O", 0.8177, 0.6491, 0.8599], ["Zr", 0.9309, 0.5385, 0.7238], ["O", 0.323, 0.8303, 0.6961], ["Mg", 0.5087, 0.8075, 0.866], ["O", 0.5135, 0.4319, 0.8619], ["Zr", 0.861, 0.8378, 0.9401], ["O", 0.3329, 0.6568, 0.9581], ["O", 0.0307, 0.6932, 0.693], ["O", 0.3602, 0.9863, 0.7466], ["O", 0.6593, 0.8732, 0.6452], ["O", 0.6992, 0.1752, 0.9088], ["Zr", 0.8525, 0.2657, 0.8796], ["Mg", 0.8353, 0.9548, 0.8307], ["Mg", 0.0967, 0.185, 0.77], ["O", 0.976, 0.257, 0.7797], ["O", 0.3412, 0.6912, 0.6444], ["O", 0.7036, 0.9631, 0.8002], ["O", 0.9907, 0.7069, 0.806], ["O", 0.2801, 0.1184, 0.8548], ["O", 0.5014, 0.992, 0.9567], ["O", 0.0028, 0.0013, 0.8587], ["Mg", 0.4192, 0.4264, 0.7811], ["O", 0.66, 0.3381, 0.6455], ["O", 0.4963, 0.8208, 0.9104], ["Zr", 0.802, 0.1768, 0.7996], ["O", 0.2657, 0.2432, 0.794], ["Zr", 0.0283, 0.3508, 0.6709], ["Zr", 0.6815, 0.4887, 0.9321], ["Zr", 0.4936, 0.8524, 0.6707], ["O", 0.999, 0.0356, 0.8001], ["O", 0.4967, 0.506, 0.6433], ["O", 0.4994, 0.3258, 0.9172], ["O", 0.8108, 0.6536, 0.9621]]}, "definitions": "The barrier for holes is the channel's valence edge less the insulator's, and that for electrons is the insulator's conduction edge less the channel's. By our own rule, the glass's valence edge passes over one filled level for every 20 anions, which in oxides usually puts it 0.2 to 0.7 eV under the highest, and with nitrogen can put it further. Its conduction edge passes over up to as many empty levels that are spread over fewer than ten atoms.", "run_times": ["r²SCAN and HSE06 on the channel's crystal (4 atoms): 11 s on 16 vCPUs (Intel Xeon).", "melt, quench and vibrations of the glass with PET-MAD, 6 runs (104 atoms): 2,075 to 2,590 s each on 4 vCPUs (AMD EPYC).", "r²SCAN relaxation of the glass in the DFT code, 6 runs (104 atoms): 105 to 315 s each on 16 vCPUs (AMD EPYC, Intel Xeon).", "levels of the glass in the DFT code, once with HSE06 and twice with dielectric-dependent PBE0, 6 runs (104 atoms): 206 to 474 s each on 16 vCPUs (AMD EPYC, Intel Xeon).", "melt and quench of the insulator on the channel with PET-MAD, 10 runs (294 atoms): 621 to 2,118 s each on 16 vCPUs (AMD EPYC, Intel Xeon).", "r²SCAN relaxation of the stack in the DFT code, 10 runs (384 atoms): 362 to 664 s each on 16 vCPUs (AMD EPYC, Intel Xeon)."]}